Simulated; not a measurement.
{"formula": "CaLaCo", "space_group": "P-3m1", "property": "a calculation that gave no result", "of": {"calculation": "the vibrations' shifts with pressure"}, "method": {"name": "the vibrations' shifts with pressure, for the crystal as relaxed in r²SCAN", "program": "dft"}, "notes": ["The remaining notes are on the crystal's structure and ground state.", "r²SCAN puts the magnetic metals Cr, Fe and Co too low in energy beside many of their compounds, so one that has been made can seem unstable, most of all where that element is among its competing phases.", "r²SCAN can give a metal moments that are too large, or that the real one lacks, and can choose the wrong order."], "caution": "The crystal's structure or ground state is in some doubt; see the notes after the results.", "structure": {"cell": {"a": 4.006, "c": 13.945}, "sites": [["Ca", "2d", "1/3", "2/3", 0.1155], ["La", "2c", 0, 0, 0.3571], ["Co", "2d", "1/3", "2/3", 0.4972]], "relaxed_in": "r²SCAN", "starting_structure": "a guess, made by putting other elements into another crystal's structure, and relaxing or resizing it with learned potentials"}, "ground_state": {"method": "r²SCAN", "program": "dft", "energy_above_hull_meV_per_atom": 20, "magnetic_order": "antiferromagnetic"}, "notes_on_the_results": {"notes": ["The force constants of the relaxed, squeezed and stretched cells couldn't all be had. The electrons, or their response, did not reach self-consistency.", "The remaining notes are on the crystal's structure and ground state.", "In its magnetic order, a distortion shifts atoms by up to 0.04 Å, which is averaged out in the structure that is given."]}, "run_times": {"this_calculation": ["r²SCAN relaxation in a fixed cell, 7 runs (24 atoms, 144 k-points, spin-polarised): from 3.2 min (2 steps) to 9.3 min (4 steps) on 16 vCPUs (Intel Xeon), summing to 42 min.", "r²SCAN finite-difference Γ-point phonons with their ground state, with its SCF unconverged, 3 runs (24 atoms, 144 k-points, spin-polarised): 2.5 to 6.2 min each on 16 vCPUs, summing to 11 min.", "Together these used 14 vCPU-hours."]}}